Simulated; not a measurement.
{"material": "amorphous SiO₂/largely crystalline HfO₂ with an oxide layer of 75% Po and 25% Ga", "family": "dipole layers between amorphous silica and largely crystalline hafnia", "design": {"dopant": "Po", "codopant": "Ga", "share": 25}, "added_cations_1e14_per_cm2": {"Ga": 1.81, "Po": 5.44}, "method": "Learned potentials made this structure. NEP89 quenched the two films, and PET-MAD relaxed them, and then, with every mass set to 25 u, melted the middle of the stack at 5000 K, held it at 3200 K for 4.5 ps, cooled it to 1400 K in 9 ps and then to 100 K, and relaxed it. r²SCAN at 500 eV (PAW, Γ point, dipole correction) then relaxed it for up to 12 steps, towards 0.12 eV/Å. Atoms tagged 0 stayed where the potentials put them, and those tagged 2 moved as one body. The undoped stacks' and crystalline oxides' values were calculated beforehand in the DFT code, with the same PAW files. A threshold shift is the vacuum step of a blank, which is the same stack with a layer of HfO₂, less this stack's.", "check_against_measurements": "This method missed its check: for six elements, differences between mean shifts were 0.32 V off, where 0.25 was allowed and predicting no change gives 0.44. That supports a large change's direction, and not its size. The other quantities are unchecked. No measured shift was compared for Ga. No measured shift was compared for Po.", "limits": "There is no silicon channel, gate metal or fixed charge, and the layer was put at the interface by hand. The potentials have no explicit long-range electrostatics. PET-MAD's energies favour large dipoles more than r²SCAN's do, so it probably exaggerates differences between layers. The slab's free faces can set its gap. The melt's height is fixed by an assumed volume for each oxide, which the added thickness mostly repeats.", "note": "This is one small glass. Its step scatters from glass to glass by 0.6 to 1.2 V, depending on the layer, so only the mean of many is a prediction. A state's shares are as the DFT code divides it among the atoms, and another division would give other shares.", "zero_of_the_shifts": "The blank only adds HfO₂ to HfO₂, which should shift nothing, yet its vacuum step lies 0.26 ± 0.05 V from that of the stack with no layer, for an unknown cause. So the zero of these shifts is unsure by about that much, and those from the blank were mostly more negative than the measured ones.", "threshold_shift_of_all_cells_V": {"mean": -0.705, "standard_error": 0.066, "cells": 123, "mean_from_the_stack_with_no_layer": -0.446}, "r2SCAN": {"vacuum_step_hafnia_less_silica_eV": 0.136, "slab_gap_eV": 2.623, "highest_filled_state_shares": {"O": 0.95, "Si": 0.0, "Hf": 0.05, "Po": 0.0, "Ga": 0.0}, "lowest_empty_state_shares": {"O": 0.47, "Si": 0.0, "Hf": 0.1, "Po": 0.43, "Ga": 0.0}, "threshold_shift_V": -1.487, "largest_force_left_eV_per_angstrom": 0.19, "dopants": {"Ga": {"effective_coordination_number": 4.23, "oxygen_bond_angstrom": 1.892, "share_of_its_oxygens_on_Si": 0.33, "share_of_its_oxygens_on_Hf": 0.67}, "Po": {"effective_coordination_number": 3.84, "oxygen_bond_angstrom": 2.108, "share_of_its_oxygens_on_Si": 0.22, "share_of_its_oxygens_on_Hf": 0.74}}, "Si_O_Si_bridges": 43, "oxygens_on_one_Si": 10, "O_O_bonds": 0}, "structure_from_the_learned_potentials": {"cell_angstrom": [10.5, 10.5, 29.0], "elements": "O O O O Si O O Si O Si O Si O O O O O Si Si O O Si Si Si O Si O O O Si O O O Si Si O O O Si O Si O O Si O Si O O Si O O O O O Si O O O O O O Si O Si Si O O O Si O O Si O O Hf O O O O O Hf O Hf Hf O O O Hf Hf O Hf Hf O O Hf Hf O O O O O O O O O Hf O O Hf Hf O O O O O O O Hf O O O Hf Hf Hf O Hf Hf O O O Hf O O O Hf O O O Hf O Hf O Hf O O O Po Po O Po O O O Ga O O O O O Ga Po O O O Po Po O", "tags": "11101010110011101010101001111111010100000111000000000001100111001111000111221212221211212222211111112212122121221211212111211122221221122111212211111111111111111111111", "positions_angstrom": [[2.433, 2.567, 12.356], [7.812, 8.118, 9.77], [4.352, 0.782, 11.995], [5.884, 2.443, 5.439], [2.95, 1.374, 11.394], [0.564, 1.267, 5.354], [8.398, 2.665, 9.59], [8.22, 1.629, 8.239], [8.585, 5.67, 9.177], [4.899, 5.116, 9.935], [4.979, 0.571, 7.204], [3.121, 4.092, 7.622], [6.297, 4.425, 9.517], [0.519, 9.35, 9.641], [1.286, 4.767, 11.481], [8.508, 2.124, 5.199], [9.619, 0.307, 11.411], [9.2, 8.319, 5.816], [1.526, 8.268, 8.954], [8.0, 7.351, 5.21], [5.733, 0.837, 9.853], [5.835, 0.018, 8.457], [7.305, 8.15, 11.342], [1.862, 1.843, 8.716], [3.276, 1.653, 5.57], [4.4, 7.888, 8.933], [1.824, 0.202, 11.494], [3.566, 4.816, 9.02], [0.541, 3.652, 13.905], [1.686, 3.94, 12.829], [8.159, 4.294, 11.529], [1.212, 6.787, 9.564], [7.012, 6.582, 7.487], [9.617, 7.591, 13.024], [3.934, 6.487, 6.109], [3.056, 8.661, 9.383], [9.583, 1.3, 7.436], [5.411, 6.386, 5.414], [4.66, 1.943, 6.389], [0.157, 7.94, 5.167], [6.974, 6.236, 5.886], [8.483, 8.548, 12.369], [3.075, 1.847, 9.824], [7.9, 4.305, 9.87], [1.915, 0.639, 7.625], [9.534, 1.0, 5.832], [1.792, 3.168, 7.754], [2.84, 7.321, 5.25], [8.152, 7.243, 8.447], [7.395, 0.229, 8.051], [2.162, 9.77, 5.364], [4.149, 7.168, 7.55], [7.429, 4.682, 5.568], [3.195, 5.057, 6.334], [1.643, 8.293, 5.747], [6.929, 1.267, 12.295], [4.958, 6.767, 9.94], [9.048, 9.944, 5.565], [7.467, 2.858, 7.481], [8.896, 6.327, 13.844], [2.577, 7.032, 11.819], [5.856, 0.438, 11.419], [4.41, 3.12, 7.478], [1.981, 0.748, 5.979], [1.255, 6.383, 11.149], [0.57, 1.537, 9.645], [5.544, 8.98, 8.672], [9.539, 8.817, 16.659], [7.337, 3.072, 5.873], [9.196, 7.953, 7.419], [1.437, 8.235, 7.344], [0.474, 0.183, 10.563], [8.384, 3.602, 14.623], [0.493, 3.096, 19.956], [2.198, 0.526, 23.405], [0.446, 6.925, 23.829], [1.913, 0.431, 19.02], [2.202, 9.773, 21.821], [7.054, 9.026, 17.769], [5.699, 9.78, 21.817], [9.198, 0.528, 23.403], [5.699, 7.253, 22.018], [6.876, 3.349, 16.242], [5.698, 0.53, 23.402], [4.648, 4.695, 11.474], [9.432, 0.182, 18.448], [5.698, 2.003, 22.012], [9.454, 0.44, 16.315], [7.45, 8.367, 22.301], [7.449, 4.485, 23.774], [5.698, 5.78, 23.406], [0.45, 3.113, 22.303], [3.95, 4.484, 23.778], [4.319, 6.56, 16.798], [3.543, 7.173, 18.639], [2.716, 10.21, 17.399], [5.783, 3.396, 17.852], [5.903, 0.666, 19.204], [4.27, 0.171, 15.624], [7.342, 1.073, 16.419], [0.449, 4.483, 23.774], [9.199, 7.248, 22.008], [2.795, 8.116, 15.102], [7.452, 6.927, 23.828], [2.855, 4.12, 16.429], [7.45, 3.117, 22.3], [2.199, 7.246, 22.015], [0.065, 8.701, 19.919], [3.948, 8.365, 22.305], [2.322, 3.587, 18.661], [7.449, 9.735, 23.776], [0.447, 9.732, 23.772], [1.138, 10.233, 16.115], [2.199, 1.996, 22.014], [2.79, 5.418, 19.0], [3.924, 8.44, 20.2], [3.947, 6.926, 23.833], [5.741, 2.546, 19.575], [9.2, 1.999, 22.014], [6.726, 5.364, 15.858], [5.253, 2.909, 15.077], [6.442, 6.992, 17.051], [3.948, 3.116, 22.303], [10.219, 3.995, 15.838], [5.978, 8.608, 15.55], [3.027, 5.912, 15.443], [2.198, 5.776, 23.407], [5.698, 4.531, 21.819], [3.948, 1.676, 23.829], [3.95, 9.734, 23.778], [0.779, 8.195, 15.878], [7.448, 1.677, 23.827], [9.196, 9.776, 21.818], [10.468, 2.121, 16.152], [5.733, 9.199, 19.61], [9.2, 4.526, 21.817], [0.449, 1.674, 23.832], [1.05, 6.124, 15.71], [8.846, 8.449, 18.642], [3.821, 2.985, 20.026], [9.198, 5.779, 23.4], [8.627, 3.721, 17.308], [0.45, 8.362, 22.3], [2.201, 4.525, 21.822], [9.055, 0.456, 14.291], [2.062, 8.23, 17.66], [9.354, 4.3, 19.214], [0.214, 0.265, 20.063], [4.6, 6.688, 13.98], [8.898, 1.722, 12.79], [2.854, 4.796, 13.637], [0.516, 4.296, 17.74], [7.558, 8.565, 20.212], [3.872, 5.96, 12.467], [3.128, 1.841, 17.38], [5.597, 7.106, 18.844], [6.731, 6.743, 11.877], [8.288, 6.666, 18.003], [4.548, 9.446, 17.83], [6.014, 10.263, 16.74], [4.455, 8.861, 14.22], [6.154, 9.329, 11.525], [0.077, 8.344, 14.025], [7.63, 3.159, 20.092], [7.312, 5.198, 13.268], [3.383, 2.319, 15.404], [10.398, 6.962, 11.768]]}, "structure_after_r2SCAN": {"cell_angstrom": [10.5, 10.5, 29.0], "elements": "O O O O Si O O Si O Si O Si O O O O O Si Si O O Si Si Si O Si O O O Si O O O Si Si O O O Si O Si O O Si O Si O O Si O O O O O Si O O O O O O Si O Si Si O O O Si O O Si O O Hf O O O O O Hf O Hf Hf O O O Hf Hf O Hf Hf O O Hf Hf O O O O O O O O O Hf O O Hf Hf O O O O O O O Hf O O O Hf Hf Hf O Hf Hf O O O Hf O O O Hf O O O Hf O Hf O Hf O O O Po Po O Po O O O Ga O O O O O Ga Po O O O Po Po O", "tags": "11101010110011101010101001111111010100000111000000000001100111001111000111221212221211212222211111112212122121221211212111211122221221122111212211111111111111111111111", "positions_angstrom": [[2.294, 2.49, 12.249], [7.734, 8.12, 9.736], [4.308, 0.789, 11.967], [5.884, 2.443, 5.439], [2.903, 1.311, 11.33], [0.564, 1.267, 5.354], [8.4, 2.667, 9.583], [8.22, 1.629, 8.239], [8.602, 5.686, 9.152], [4.908, 5.107, 9.881], [4.979, 0.571, 7.204], [3.121, 4.092, 7.622], [6.304, 4.462, 9.416], [0.448, 9.335, 9.602], [1.179, 4.656, 11.245], [8.508, 2.124, 5.199], [9.586, 0.356, 11.367], [9.2, 8.319, 5.816], [1.466, 8.257, 8.943], [8.0, 7.351, 5.21], [5.722, 0.891, 9.817], [5.835, 0.018, 8.457], [7.222, 8.194, 11.307], [1.862, 1.843, 8.716], [3.276, 1.653, 5.57], [4.35, 7.888, 8.94], [1.82, 0.106, 11.417], [3.549, 4.824, 9.006], [0.328, 3.604, 13.653], [1.521, 3.87, 12.628], [8.08, 4.335, 11.475], [1.092, 6.753, 9.446], [7.012, 6.582, 7.487], [9.526, 7.526, 12.887], [3.934, 6.487, 6.109], [2.992, 8.616, 9.411], [9.583, 1.3, 7.436], [5.411, 6.386, 5.414], [4.66, 1.943, 6.389], [0.157, 7.94, 5.167], [6.974, 6.236, 5.886], [8.459, 8.559, 12.262], [3.094, 1.817, 9.786], [7.895, 4.326, 9.843], [1.915, 0.639, 7.625], [9.534, 1.0, 5.832], [1.792, 3.168, 7.754], [2.84, 7.321, 5.25], [8.152, 7.243, 8.447], [7.395, 0.229, 8.051], [2.162, 9.77, 5.364], [4.149, 7.168, 7.55], [7.429, 4.682, 5.568], [3.195, 5.057, 6.334], [1.643, 8.293, 5.747], [6.864, 1.397, 12.24], [4.9, 6.76, 9.948], [9.048, 9.944, 5.565], [7.467, 2.858, 7.481], [8.767, 6.345, 13.78], [2.41, 6.932, 11.702], [5.827, 0.52, 11.388], [4.41, 3.12, 7.478], [1.981, 0.748, 5.979], [1.105, 6.283, 11.004], [0.581, 1.542, 9.649], [5.477, 9.002, 8.711], [9.416, 8.836, 16.383], [7.337, 3.072, 5.873], [9.196, 7.953, 7.419], [1.437, 8.235, 7.344], [0.428, 0.164, 10.538], [8.205, 3.537, 14.328], [0.204, 3.046, 19.623], [1.958, 0.514, 23.037], [0.206, 6.913, 23.461], [1.678, 0.496, 18.664], [1.962, 9.761, 21.453], [6.895, 9.027, 17.411], [5.459, 9.768, 21.449], [8.958, 0.515, 23.035], [5.459, 7.241, 21.65], [6.72, 3.202, 15.971], [5.458, 0.518, 23.034], [4.663, 4.626, 11.403], [9.238, 0.232, 18.168], [5.458, 1.991, 21.644], [9.501, 0.478, 16.064], [7.21, 8.355, 21.933], [7.209, 4.473, 23.406], [5.458, 5.768, 23.038], [0.21, 3.1, 21.935], [3.71, 4.472, 23.41], [4.179, 6.491, 16.512], [3.393, 7.126, 18.341], [2.571, 10.212, 17.127], [5.608, 3.455, 17.535], [5.702, 0.689, 18.843], [4.085, 0.113, 15.225], [7.11, 1.119, 16.107], [0.209, 4.47, 23.406], [8.959, 7.236, 21.64], [2.635, 8.057, 14.849], [7.212, 6.915, 23.46], [2.584, 4.058, 16.145], [7.21, 3.105, 21.932], [1.959, 7.234, 21.647], [-0.114, 8.701, 19.575], [3.708, 8.353, 21.937], [2.092, 3.57, 18.342], [7.209, 9.723, 23.408], [0.207, 9.72, 23.404], [1.005, 10.236, 15.822], [1.959, 1.984, 21.645], [2.635, 5.374, 18.674], [3.706, 8.464, 19.827], [3.707, 6.913, 23.465], [5.503, 2.554, 19.239], [8.96, 1.987, 21.646], [6.634, 5.366, 15.486], [5.054, 2.958, 14.785], [6.296, 6.986, 16.747], [3.708, 3.104, 21.935], [10.104, 4.059, 15.673], [5.818, 8.566, 15.21], [2.856, 5.871, 15.2], [1.958, 5.764, 23.038], [5.458, 4.519, 21.451], [3.708, 1.664, 23.461], [3.71, 9.722, 23.41], [0.635, 8.147, 15.648], [7.208, 1.665, 23.459], [8.956, 9.764, 21.45], [10.492, 2.198, 16.021], [5.534, 9.224, 19.28], [8.96, 4.513, 21.449], [0.209, 1.662, 23.464], [0.856, 6.077, 15.454], [8.668, 8.481, 18.342], [3.578, 2.959, 19.668], [8.958, 5.766, 23.032], [8.462, 3.715, 17.006], [0.21, 8.35, 21.932], [1.961, 4.512, 21.454], [9.025, 0.651, 14.121], [1.922, 8.214, 17.376], [9.098, 4.298, 18.971], [0.035, 0.261, 19.79], [4.442, 6.604, 13.789], [8.826, 1.911, 12.617], [2.678, 4.72, 13.437], [0.308, 4.449, 17.54], [7.345, 8.577, 19.858], [3.736, 5.868, 12.284], [3.093, 1.798, 17.076], [5.44, 7.126, 18.528], [6.585, 6.852, 11.908], [8.12, 6.681, 17.706], [4.398, 9.434, 17.466], [5.855, 10.243, 16.396], [4.26, 8.789, 13.946], [6.126, 9.417, 11.501], [0.062, 8.317, 13.774], [7.411, 3.153, 19.729], [7.14, 5.238, 13.264], [3.225, 2.29, 15.123], [10.233, 6.785, 11.646]]}, "run_times": ["melt and quench of 2 cells with the learned potential PET-MAD, 64 runs (167 atoms): 2,151 to 11,276 s each on 4 vCPUs (AMD EPYC, Intel Xeon).", "r²SCAN relaxation, 127 runs (167 atoms): 520 to 3,984 s each on 16 vCPUs (AMD EPYC, Intel Xeon).", "HSE06 single point, 4 runs (167 atoms): 663 to 1,108 s each on 16 vCPUs (AMD EPYC, Intel Xeon)."]}